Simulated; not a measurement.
{"formula": "Na3USn2S6", "space_group": "C2/m", "property": "effective masses", "method": {"name": "r²SCAN without spin–orbit coupling or phonons, as the bare bands' conductivity masses, averaged over each edge's carriers at 300 K", "program": "The DFT code and BoltzTraP2 26.3.1"}, "notes": ["A carrier's mass is the harmonic mean over directions.", "The distance to the next band is the least at one k-point, among the states within 0.1 eV of the edge.", "The masses are averaged over magnetic domains.", "The moments are held in their order, which a real crystal may have lost at 300 K. Another order, even of nearly the same energy, can halve or double a heavy mass.", "In reality an actinide's 5f bands are much changed by spin–orbit coupling and by correlation, which are left out, so the figures for any edge that is made of them are only a rough guide.", "The remaining notes are on the crystal's structure and ground state.", "A partly filled 5f shell has several states in r²SCAN, and a calculation can end in one that is up to 0.1 eV per atom above the lowest, with another gap and another ranking of the magnetic orders.", "The ground state's moments on uranium are the spins alone, without the orbital moments that spin–orbit coupling brings. The real moments on uranium, and their order, may be quite different, or they may vanish.", "r²SCAN puts the filled 5f levels of uranium too high and the empty ones too low, so the real gap may be much wider than r²SCAN's.", "With spin–orbit coupling a gap in r²SCAN is usually too narrow, so it needn't be nearer the real one than the gap without.", "r²SCAN can choose the wrong magnetic order, or give one to a crystal that really has none."], "caution": "Some of these results are doubtful; see the notes after them.", "structure": {"cell": {"a": 7.119, "b": 12.343, "c": 6.885, "beta": 110.37}, "sites": [["Na", "2a", 0, 0, 0], ["Na", "4g", 0, 0.3279, 0], ["U", "2d", 0, 0.5, 0.5], ["Sn", "4h", 0, 0.1654, 0.5], ["S", "4i", 0.2672, 0, 0.7255], ["S", "8j", 0.2314, 0.3457, 0.73]], "relaxed_in": "r²SCAN", "starting_structure": "a calculated one from the Alexandria database"}, "values": {"electron_mass_mₑ": 17, "electron_masses_by_direction_mₑ": {"along b": 10, "at 8° from [10−1]": 19, "at 10° from [101]": 37}, "electron_density_of_states_mass_mₑ": 13, "effective_density_of_conduction_states_at_300_K_per_cm3": 1.2e+21, "distance_to_the_next_conduction_band_of_its_spin_eV": 0.0, "hole_mass_mₑ": 0.94, "hole_masses_by_direction_mₑ": {"along a": 0.63, "along b": 0.64, "normal to the ab plane": 33}, "hole_density_of_states_mass_mₑ": 2.6, "effective_density_of_valence_states_at_300_K_per_cm3": 1.1e+20, "distance_to_the_next_valence_band_of_its_spin_eV": 0.0}, "ground_state": {"method": "r²SCAN", "program": "dft", "energy_above_hull_meV_per_atom": 26, "magnetic_order": "antiferromagnetic"}, "notes_on_the_results": {"notes": ["HSE06 puts a band edge in another valley, so the masses may differ from these.", "The magnetic cell is twice as large as the crystal's primitive cell. That folds the bands, so the next band can be the same one, brought from another wavevector.", "A check of the slopes at some points suggests that the interpolation makes the electrons about 9% too heavy."], "on_the_method": {"known_error": "We have no test on magnets or on bands as narrow as its electrons', whose masses depend strongly on the functional, and whose real carriers often hop as small polarons."}}, "run_times": {"this_property": ["r²SCAN single point with band energies, 6 runs (24 atoms, 80 k-points, spin-polarised): from 20 s (bands at 2 k-points) to 3.3 min (bands at 320 k-points) on 16 vCPUs, summing to 10 min.", "BoltzTraP2, band interpolation and Boltzmann transport (24 atoms, 22 bands, 590 irreducible k-points): 13 s on 4 vCPUs (AMD EPYC).", "Together these used 2.7 vCPU-hours."]}}